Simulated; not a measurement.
{"fragment": "cyclo[CCCHCHCH]", "formula": "C5H3", "face": "ScSi(010)", "about": "Part of a network of reactions for the thermal atomic layer deposition of ScSi on itself. The slab was cut from the crystal at rev-vdW-DF2's lattice (a = 3.975, b = 9.870, c = 3.658 Å), and is 7.6 Å thick, with its lowest 50% of atoms held and Sc and Si outermost. In rev-vdW-DF2 it had the lowest surface energy of 26 endings of 9 low-index faces that aren't polar, each in its smallest cell, at chemical potentials midway between those of the film's equilibria with its two neighbouring solids. In rev-vdW-DF2's tests of this slab with Cl, CO and an adatom, a finer k-mesh than the energies' moved an energy of adsorption by up to 0.01 eV (0.6%), a wider cell (where the site was the same) by 0.007 eV (0.3%), and more held layers by 0.02 eV (1.1%), where the percentages are of those energies' mean size. Its low work function can bring the program's warning of density in the vacuum, but 7.5 Å more vacuum moved the energies of HN(CH₃)₂, CH₃ and Br by at most 0.001 eV (0.1% of their binding).", "method": "Plane-wave PAW DFT. rev-vdW-DF2 made the structures and vibrations, from starts that learned potentials proposed, and r²SCAN+rVV10, optB88-vdW and RPBE are single points on those structures. optB88-vdW is close kin to rev-vdW-DF2, so their agreement shows little, and RPBE has no dispersion, so it binds large fragments too weakly. A star marks what is adsorbed. Each fragment is alone in its cell on a clean face, where a film that grows is crowded and rough. Energies are electronic, with no zero-point energy unless they say so. The slab is Sc32Si32, with its lowest 32 atoms held, in a cell of 1.16 nm² by 25 Å, with a dipole correction. Its k-mesh is 2×2 shifted for structures and 3×3 for energies, which are extrapolated from a Gaussian smearing of 0.2 eV. Each energy had a search for lower electronic states. rev-vdW-DF2's also tested for a magnet, and the other methods have spin only where it found one. Free molecules and solids were relaxed in rev-vdW-DF2 too, in cells and meshes of their own, and each method has one cutoff for them and the slab. Atoms count as bonded within 1.22 times the sum of their covalent radii plus 0.1 Å, and hollows of different stacking aren't told apart. Wavenumbers are with the slab held still, so by the reduced mass the stretch of a bond to one of its atoms is too low, by up to about half where that atom is much the lighter.", "search": "The learned potential PET-MAD relaxed 112 starts, which were made by docking it at random sites. It then tried 96 changes to the lowest. Another learned potential relaxed 144 more starts. DFT relaxed 5 of the proposed structures.", "known_errors": ["Against 9 binding energies of H, O and small molecules on Ru, Rh and Ir, derived from measurements, the mean absolute error was 0.33 eV (29% of the mean size) in rev-vdW-DF2, 0.49 (43%) in r²SCAN+rVV10, 0.33 (29%) in optB88-vdW and 0.29 (25%) in RPBE. In rev-vdW-DF2, all of them were too strong. RPBE's error is mostly that of NH₃ and two alkanes, which it binds too weakly or not at all. In rev-vdW-DF2, 7 differences between them of over 0.2 eV (0.61 on average) were 25% off, and 100% had the right sign. So rev-vdW-DF2 missed our pass mark (0.2 eV and 25%, with differences under 50% off and 85% right in sign). Trends between faces are barely tested. No measured case had a halogen, a precursor or a large ligand, or was on Mo or a compound.", "A random 75 early fragments were searched again, about three times as hard and from another seed. In rev-vdW-DF2 that found a state over 0.1 eV lower (3% of a mean formation energy) in 6 of them, by at most 0.8 eV. The larger ones among them had had about 50 to 65 starts on PET-MAD, where later ones have 112."], "first_starts_that_became_something_else_on_PET-MAD": {"CHCHCHCC*": 1}, "formation_energy_eV": {"reaction": "5 CH4(g) → cyclo[CCCHCHCH]* + 8.5 H2(g)", "rev-vdW-DF2": 5.3, "r²SCAN+rVV10": 6.02, "optB88-vdW": 5.22, "RPBE": 6.79, "range": "1.57 eV, 27% of their mean size (0.80 eV without RPBE)", "signs": "agree"}, "in_rev-vdW-DF2": {"bonded": "C to 2 Sc and 1 Si (×2); C to 1 Sc (×2)", "bonds_to_the_slab_Å": {"C1–Si(s)": [2.07], "C1–Sc(s)": [2.32, 2.71], "C2–Si(s)": [2.07], "C2–Sc(s)": [2.32, 2.71], "C3–Sc(s)": [2.47], "C7–Sc(s)": [2.47]}, "own_bonds_Å": {"C1–C2": 1.5, "C2–C3": 1.45, "C3–H4": 1.1, "C3–C5": 1.41, "C5–H6": 1.09, "C1–C7": 1.45, "C5–C7": 1.41, "C7–H8": 1.1}, "bader_charge_e": -2.03, "bader_charges_e": {"C1": -0.76, "C2": -0.76, "C3": -0.23, "H4": -0.0, "C5": -0.07, "H6": 0.03, "C7": -0.23, "H8": -0.0}, "work_function_eV": {"clean": 2.93, "with_it": 3.18}, "d_band_centre_of_the_bonded_atoms_when_clean_eV": 1.38, "largest_move_of_a_slab_atom_Å": 0.22, "wavenumbers_cm-1": "123 148 177 222 240 320 597 610 712 725 804 824 862 922 1024 1035 1047 1108 1249 1359 1369 3006 3008 3092", "poses_and_their_eV_above_it_on_the_structures_mesh": [["C to 2 Sc and 1 Si (×2); C to 1 Sc (×2)", 0.0], ["C to 2 Sc and 1 Si; C to 2 Sc (×2); C to 1 Sc (×2); H to 1 Sc", 0.05], ["C to 2 Sc and 1 Si (×2); C to 1 Sc (×2)", 0.11], ["C to 2 Sc and 1 Si (×2); C to 1 Sc (×3)", 0.21], ["C to 2 Sc and 1 Si; C to 2 Sc (×2); C to 1 Sc (×2); H to 1 Sc", 0.24]], "structure_Å": "C1 0.00 0.00 1.28; C2 1.02 1.11 1.28; C3 0.50 2.12 2.18; H4 1.06 3.00 2.53; C5 -0.73 1.69 2.72; H6 -1.30 2.22 3.48; C7 -1.06 0.43 2.18; H8 -1.88 -0.20 2.53; Si(s) 0.35 0.70 -0.64; Sc(s) -2.32 0.69 0.07; Sc(s) 0.50 -1.92 0.08; Sc(s) 0.14 3.36 0.07; Sc(s) 2.97 0.77 0.08"}, "run_times": ["a search for a fragment's poses with the learned potential PET-MAD (72 atoms): 543 s on 16 vCPUs (Intel Xeon).", "relaxations with a learned potential, and not DFT (72 atoms): 16 s on one shared H100.", "rev-vdW-DF2 relaxation of a slab, 6 runs (64 to 72 atoms): 44 to 106 s each on 16 vCPUs (AMD EPYC, Intel Xeon).", "rev-vdW-DF2 single point on a slab, with a search for lower electronic states, 4 runs (64 to 72 atoms): 26 to 2,973 s each on 16 vCPUs (AMD EPYC, Intel Xeon).", "r²SCAN+rVV10 single point on a slab, with a search for lower electronic states, 2 runs (64 to 72 atoms): 99 to 176 s each on 16 vCPUs (AMD EPYC).", "optB88-vdW single point on a slab, with a search for lower electronic states, 2 runs (64 to 72 atoms): 34 to 57 s each on 16 vCPUs (AMD EPYC).", "RPBE single point on a slab, with a search for lower electronic states, 2 runs (64 to 72 atoms): 47 to 48 s each on 16 vCPUs (AMD EPYC, Intel Xeon).", "rev-vdW-DF2 force constants of an adsorbate by finite differences in the DFT code, 2 runs (72 atoms): 307 to 311 s each on 16 vCPUs (AMD EPYC)."]}